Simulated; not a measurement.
{"film": "amorphous Ga–Zn oxide (Ga:Zn = 1:2)", "defect": "one added H", "method": "Plane-wave PAW DFT in VASP 6.6.1, with the potentials In_d, Ga_d_GW, Zn, O and H, at 450 eV, in a periodic amorphous cell of about 72 metal atoms, made self-consistent at the one k-point (¼, ¼, ¼). Each run begins with a rough one in PBEsol, which in a charged cell gives a BRMIX warning, as it starts from neutral atoms. Every run is a single point at a structure that r²SCAN relaxed in our DFT code, in a cell that a learned potential had quenched. A defect's structure is a minimum from a search about one site. It needn't be the lowest there, nor its charge the stable one. The cell has one defect for about 100 O, and a uniform background cancels any charge. Its O are matched to the perfect film's by the least movement, which also names any vacant site, and a distance from the defect is from the nearest of that site and its H. r²SCAN and LAK are meta-GGAs, and HSE06 is a screened hybrid. A shift is a core electron's binding energy, as XPS sees it, less its element's mean in the perfect cell. An initial-state shift has no hole, and is that of the depth of r²SCAN's 1s level, for the metals too. A shift with the hole comes from the cost in total energy of taking an electron from one atom's O 1s, In 3d, Ga 2p or Zn 2p shell and out of the cell, while the valence electrons relax, without spin, and the atoms and the other core electrons are held. That cost less the 1s level's depth is set against its mean over eight O, or two atoms of that metal, drawn at random from the perfect cell, and the difference is added to the initial-state shift. A defect's cell is aligned with the perfect one on the levels of the half of the atoms that lie furthest from the defect. The atoms described are any hydroxyl's O, the nearest metal to any H on metal and, where electrons are trapped, the nearby metal or pair of metals whose spheres gain most s electrons in r²SCAN. Beside an H, those must also match the metals that hold the electrons in our DFT code. If that leaves no O or no metal, the most changed one is added, which is that within 4 Å whose 1s level the defect moves most, up or down. In, Ga and Zn count as bonded to O within 2.65, 2.35 and 2.5 Å, and to H within 2.45, 2.2 and 2.25, and H to O within 1.3.", "film's_making": "The film is modelled by 7 cubic, periodic and stoichiometric cells of 156 atoms, with no surface and no hydrogen of their own. A learned potential cooled each from a melt, at 30 K/ps from 1,900 to 700 K, at no pressure. Most compositions were cooled more slowly, but those like this one then tend to crystallise. 1 more of this film's cells was dropped for beginning to crystallise. r²SCAN relaxed the cells to zero pressure, though a cube keeps a shear stress of about 1 GPa, and aged them: it put a vacancy (neutral, and +2) or a proton at each O, or a hydride beside each metal atom, relaxed, undid that and relaxed again, and kept any form that was over 0.04 eV lower with no O–O or metal–metal bond. A wider search can still find lower ones. A sputtered or ALD film isn't made so, and its structure may differ.", "known_errors": "An initial-state shift can have the wrong sign beside a defect: in our first 450 or so defects, r²SCAN's hole added 0.4 to 1.0 eV at a hydroxyl, and took 0.3 to 1.0 eV from a metal with trapped electrons, 0.2 ± 0.1 from a hydride's metal and 0.1 ± 0.2 from an O beside a vacancy. Beside a charged defect that was alone, with no free carriers, the shifts would be roughly 0.2 eV higher for each positive charge and lower for each negative one, which can be 100% of them, and that isn't added. The few drawn atoms leave the zero of the shifts with a hole unsure by about 0.04 eV, or 8% of a shift of 0.5 eV. In five defects' cells, a cutoff of 600 eV or four k-points moved r²SCAN's shifts by at most 0.01 eV, or 2% of their mean size. Between gases, such shifts were within about 5% of those of PySCF with all electrons, though each metal had only two or three gases. No larger cell was tried, and no second code has repeated a film.", "lab_check": "Against hydroxyls' measured O 1s shifts in eight crystalline hydroxides and oxyhydroxides, r²SCAN's were 14% (0.16 eV) off on average, mostly too small, which passes our bar of 25%. LAK's and HSE06's were 12% off. In amorphous InGaZnO₄, ZnGa₂O₄ and ZnAl₂O₄, seven separations of O 1s from a metal's line, less the same in that metal's own oxide, were 92% (0.23 eV) off in r²SCAN, which misses that bar, though the sources themselves scatter by 0.1 to 0.3 eV. The shifts of metal–metal bonds in GaSe and InSe had the right sign and were 33% too small, but are too few for a test. No shift at a vacancy or a hydride was checked.", "series": "XPS shifts: added H atoms in amorphous Ga–Zn oxide (Ga:Zn = 1:2)", "cell": {"name": "cell 6, site 126", "atoms_with_no_defect": "Ga24 Zn48 O84", "side_Å": 12.54, "film's_density_g/cm³": 5.14}, "charge": "−1", "hydrogen_is": "a hydroxyl", "atoms_within_4_Å_of_the_defect_or_described_below,_by_their_numbers_in_this_cell,_xyz_in_Å": "H 156: 0.00 0.00 0.00; O 133: 0.75 -0.56 -0.25; O 109: -1.88 0.47 0.36; Zn 68: 0.89 -1.95 1.04; Zn 59: 2.09 0.35 -1.21; Ga 2: -2.07 0.18 -1.43; O 120: -0.64 0.97 -2.34; O 81: -1.02 -2.45 1.08; O 84: 0.82 -0.54 2.73; Zn 52: -2.18 -0.97 1.64; O 126: 1.71 2.26 -0.97; Zn 25: -1.80 2.33 1.03; Zn 63: 1.11 2.91 0.91; O 149: -2.22 -1.69 -1.70; Zn 62: -0.07 2.76 -1.78; Ga 1: -0.39 0.80 3.31; O 118: -0.29 2.43 2.42; O 137: -0.73 3.49 -0.12; O 116: 2.62 1.95 1.79; Zn 57: 2.62 0.17 2.74; Zn 31: -0.75 -2.74 -2.55; O 155: -2.05 0.02 3.27; Zn 41: -2.45 -3.00 -0.18; O 111: 2.73 -0.77 -2.66; Zn 26: 2.44 -3.74 0.96", "about_this_form": ["Its H is bonded as at charge +1, and metals nearby trap the two further electrons. Except in Ga-rich films with no In, such forms nearly always lie over their site's form at +1 in HSE06, even with the Fermi level at the conduction edge.", "The film doesn't go back once this defect is undone, so its changes include a lasting rearrangement."], "atoms": [{"line": "O 1s of atom 133", "is": "a hydroxyl's O", "neighbours_(and_how_many_O_each_metal_has)": "Zn at 1.88 Å (4 O), Zn at 1.90 Å (3 O); H at 0.973 Å", "from_the_defect_Å": 0.97, "in_the_perfect_film": "Zn at 1.87 Å (4 O), Zn at 1.92 Å (4 O), Zn at 2.03 Å (5 O), Zn at 2.32 Å (5 O)", "moved_from_there_Å": 1.93, "initial-state_shift_in_r²SCAN_eV": -0.02, "of_which_the_change_from_the_perfect_film_eV": 0.08, "shift_with_the_hole_eV": {"r²SCAN": 0.68, "LAK": 0.8, "HSE06": 0.64}}, {"line": "Zn 2p of atom 26", "is": "a metal with a share of the trapped electrons", "neighbours": "O at 1.96 and 1.96 Å; nearest metal Zn at 2.37 Å", "from_the_defect_Å": 4.57, "in_the_perfect_film": "O at 1.90, 1.95, 1.96 and 2.02 Å; nearest metal Zn at 2.67 Å", "moved_from_there_Å": 1.0, "s_electrons_gained_in_r²SCAN": 0.14, "initial-state_shift_in_r²SCAN_eV": 1.41, "of_which_the_change_from_the_perfect_film_eV": 1.32, "shift_with_the_hole_eV": {"r²SCAN": 0.56, "LAK": 0.54, "HSE06": 0.51}}, {"line": "Zn 2p of atom 68", "is": "a metal with a share of the trapped electrons", "neighbours": "O at 1.90, 1.97 and 2.20 Å; nearest metal Zn at 2.37 Å", "from_the_defect_Å": 2.38, "in_the_perfect_film": "O at 1.87, 1.89, 2.07 and 2.20 Å; nearest metal Zn at 2.77 Å", "moved_from_there_Å": 0.23, "s_electrons_gained_in_r²SCAN": 0.06, "initial-state_shift_in_r²SCAN_eV": 0.6, "of_which_the_change_from_the_perfect_film_eV": 0.13, "shift_with_the_hole_eV": {"r²SCAN": -0.12, "LAK": -0.16, "HSE06": -0.2}}], "other_atoms_within_4_Å": {"columns": "the atom (and its neighbours), its distance from the defect in Å, its initial-state shift in r²SCAN, and the change in that from the perfect film, in eV", "rows": ["O 109 (GaZn2) 1.97 -0.33 0.28", "Zn 59 (4 O) 2.44 -0.08 -0.06", "Ga 2 (4 O) 2.52 -0.33 0.22", "O 120 (GaZn2) 2.61 -0.38 0.04", "O 81 (Zn4) 2.86 -0.16 0.14", "O 84 (GaZn3) 2.90 0.43 0.08", "Zn 52 (4 O) 2.90 -0.10 0.32", "O 126 (GaZn3) 3.00 -0.48 -0.07", "Zn 25 (5 O) 3.12 -0.36 0.11", "Zn 63 (5 O) 3.25 -0.69 -0.17", "O 149 (GaZn3) 3.27 0.34 0.05", "Zn 62 (4 O) 3.29 -0.60 -0.04", "Ga 1 (4 O) 3.43 -0.09 0.00", "O 118 (GaZn3) 3.44 -0.06 -0.03", "O 137 (Zn4) 3.56 -0.76 -0.06", "O 116 (Zn4) 3.72 -0.45 -0.02", "Zn 57 (4 O, was 5 O) 3.79 0.20 0.22", "Zn 31 (4 O) 3.82 0.40 0.07", "O 155 (GaZn2) 3.86 -0.18 0.06", "Zn 41 (4 O) 3.88 0.06 0.22", "O 111 (GaZn2) 3.88 0.00 0.08"]}, "initial-state_shifts_in_r²SCAN_of_the_cell's_83_O_other_than_a_hydroxyl's": {"mean_change_from_the_perfect_film_of_the_11_within_4_Å_eV": 0.05, "greatest_eV": {"here": 0.76, "at_the_same_sites_in_the_perfect_film": 0.89}, "number_over_+0.8_eV": {"here": 0, "at_the_same_sites_in_the_perfect_film": 1}}, "rough_addition_to_the_shifts_beside_the_defect_if_it_were_alone,_with_no_background_or_free_carriers,_as_a_point_charge_in_the_film's_calculated_static_permittivity_eV": -0.26, "mean_seconds_for_one_hole_on_16_vCPUs,_with_the_last_two_starting_from_r²SCAN's_orbitals": {"the start in PBEsol": 225, "r²SCAN": 294, "LAK": 286, "HSE06": 2478}, "run_times": ["r²SCAN ground state, with core levels and field gradients, in VASP, 2 runs (156 to 157 atoms): 356 to 522 s each on 16 vCPUs (AMD EPYC).", "single points with a core hole in r²SCAN, then LAK, then HSE06, in VASP, 3 runs (157 atoms): 2,913 to 3,561 s each on 16 vCPUs (AMD EPYC, Intel Xeon).", "LAK ground state, with core levels and field gradients, in VASP (157 atoms): 710 s on 16 vCPUs (Intel Xeon).", "HSE06 ground state, with core levels and field gradients, in VASP (157 atoms): 2,043 s on 16 vCPUs (Intel Xeon)."]}